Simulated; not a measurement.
{"material": "amorphous Si₀.₈Mg₀.₂O₁.₈ on InGaP₂", "family": "amorphous insulators on silicon, germanium and other cubic channels", "design": {"channel": "InGaP2", "host": "Si", "guest": "Mg", "share": 0.2, "nitrogen": 0}, "what": "one periodic stack of amorphous Si₀.₈Mg₀.₂O₁.₈ and InGaP₂(001), with two interfaces", "formula": "Ga24In24Mg11O111P40Si44", "method": "A stack is periodic, with two abrupt interfaces on InGaP₂(001), and has no native oxide, interlayer, hydrogen or fixed charge. Both of the channel's faces end in Ga and In. The insulator has just enough extra anions to take the electrons of the faces' cut bonds. The channel is an unstrained, ordered cell of eight atoms, and not a random alloy. The insulator was melted and quenched between the faces by the learned potential PET-MAD, with every mass set to 25 u, under restraints that keep the channel whole, its back bonds free of anions, the anions apart and the film unpolarised. Then r²SCAN relaxed it for up to about eight steps at one k-point, with the channel's inner planes held, and lined up the two sides by the potentials at their atoms. The insulator's edges are medians over 6 cells of the glass alone, which PET-MAD quenched and r²SCAN relaxed. They are from PBE0 with 1/ε∞ of exact exchange, in one snapshot of PET-MAD's zero-point and 300 K vibrations. The channel's edges are HSE06's at r²SCAN's lattice, with the valence edge raised as spin–orbit coupling raises r²SCAN's. The code is our DFT code, but for the channel's lattice and spin–orbit shift and the glass's ε∞, which are VASP's.", "check_against_measurements": {"summary": "This method failed its check, against internal photoemission from one group on 12 channels and photoemission from seven groups on silicon. Between channels, a change in the insulator's conduction edge over the channel's valence edge was 0.68 eV off (root mean square), where 0.5 was allowed and predicting no change gives 0.70. A change of insulator was 0.69 eV off for electrons, against 0.64, and 0.87 for holes, against 0.92. Without silica, both were about twice as far off as predicting no change. Against internal photoemission, the conduction edges of insulators other than silica lay 0.5 eV too low on silicon, on average, and 0.5 eV too high on germanium. Barriers for holes were 0.7 eV too high on average, and Al₂O₃'s and HfO₂'s on silicon 0.9 to 2.3 eV too high. Nine of the alloy channels weren't compared, SiGe among them. The channel's gap, which the barrier for electrons subtracts, is unchecked, as are the density, the permittivity and the bonds.", "properties": {}}, "caveats": ["The potential feels no long-range field, and it sets where the ions near the interface end up, and so the interface's dipole. Melting eight pairs again in r²SCAN moved their mean barriers by up to 0.7 eV, and the standard errors leave that out.", "A stack has a gap if r²SCAN gives it over 0.3 eV at its one k-point. The others are averaged in, and the mean is unsound if they are the majority.", "By our own rule, a cell is partly crystallised if its cations' strongest Bragg peak is over half a perfect crystal's. Glassy ones have 0.15 to 0.4 of it, and some lie between.", "The hybrid's gaps of these glasses can miss those of real films by about 2 eV either way. Silica's is 9.9 eV against a measured 8.9 (Afanas'ev and Stesmans, 2000)."], "this_stack": {"electron_barrier_ev": 3.617, "hole_barrier_ev": 3.348, "r2scan_gap_at_one_k_point_ev": 1.944}, "mean_of_all_stacks": {"electron_barrier_ev": 3.381, "hole_barrier_ev": 3.585, "percent_with_a_gap": 100.0}, "partly_crystallised": false, "strongest_bragg_peak_of_the_cations": 0.173, "mean_atom_of_the_channel_faces": {"bonds_to_insulator_anions": 2.25, "bonds_to_insulator_cations": 0.375, "bonds_along_the_face": 0.0, "share_with_under_four_bonds": 0.0}, "largest_force_left_ev_angstrom": 0.128, "quench_ps": 13.8, "structure_from_learned_potential": {"lattice_angstrom": [[11.355, 0.0, 0.0], [0.0, 11.355, 0.0], [0.0, 0.0, 33.283]], "sites_fractional": [["Ga", 0.0048, 0.9596, 0.426], ["In", 0.2802, 0.2405, 0.4391], ["Ga", 0.0071, 0.4941, 0.4144], ["In", 0.2436, 0.7394, 0.4272], ["Ga", 0.5489, 0.0451, 0.4258], ["In", 0.7731, 0.2588, 0.4206], ["Ga", 0.5393, 0.5325, 0.4264], ["In", 0.7467, 0.7477, 0.4276], ["P", 0.1339, 0.3576, 0.3853], ["P", 0.397, 0.1329, 0.3857], ["P", 0.1204, 0.8599, 0.3796], ["P", 0.3942, 0.6251, 0.3854], ["P", 0.6214, 0.3803, 0.3842], ["P", 0.9068, 0.1162, 0.3865], ["P", 0.6196, 0.882, 0.3862], ["P", 0.8879, 0.631, 0.3819], ["Ga", 0.0091, 0.2488, 0.3419], ["In", 0.2563, 0.0048, 0.3428], ["Ga", 0.9996, 0.7477, 0.3382], ["In", 0.255, 0.4988, 0.3426], ["Ga", 0.5038, 0.2569, 0.3413], ["In", 0.7571, 0.0033, 0.3424], ["Ga", 0.5007, 0.7552, 0.3424], ["In", 0.7525, 0.5035, 0.3403], ["P", 0.1144, 0.125, 0.2985], ["P", 0.3856, 0.375, 0.2985], ["P", 0.1144, 0.625, 0.2985], ["P", 0.3856, 0.875, 0.2985], ["P", 0.6144, 0.125, 0.2985], ["P", 0.8856, 0.375, 0.2985], ["P", 0.6144, 0.625, 0.2985], ["P", 0.8856, 0.875, 0.2985], ["Ga", 0.0, 0.0, 0.2559], ["In", 0.25, 0.25, 0.2559], ["Ga", 0.0, 0.5, 0.2559], ["In", 0.25, 0.75, 0.2559], ["Ga", 0.5, 0.0, 0.2559], ["In", 0.75, 0.25, 0.2559], ["Ga", 0.5, 0.5, 0.2559], ["In", 0.75, 0.75, 0.2559], ["P", 0.1144, 0.375, 0.2132], ["P", 0.3856, 0.125, 0.2132], ["P", 0.1144, 0.875, 0.2132], ["P", 0.3856, 0.625, 0.2132], ["P", 0.6144, 0.375, 0.2132], ["P", 0.8856, 0.125, 0.2132], ["P", 0.6144, 0.875, 0.2132], ["P", 0.8856, 0.625, 0.2132], ["Ga", 0.0, 0.25, 0.1706], ["In", 0.25, 0.0, 0.1706], ["Ga", 0.0, 0.75, 0.1706], ["In", 0.25, 0.5, 0.1706], ["Ga", 0.5, 0.25, 0.1706], ["In", 0.75, 0.0, 0.1706], ["Ga", 0.5, 0.75, 0.1706], ["In", 0.75, 0.5, 0.1706], ["P", 0.1144, 0.125, 0.1279], ["P", 0.3856, 0.375, 0.1279], ["P", 0.1144, 0.625, 0.1279], ["P", 0.3856, 0.875, 0.1279], ["P", 0.6144, 0.125, 0.1279], ["P", 0.8856, 0.375, 0.1279], ["P", 0.6144, 0.625, 0.1279], ["P", 0.8856, 0.875, 0.1279], ["Ga", 0.0057, 0.9942, 0.086], ["In", 0.245, 0.2545, 0.0838], ["Ga", 0.996, 0.5031, 0.0824], ["In", 0.2502, 0.745, 0.0855], ["Ga", 0.4992, 0.0045, 0.0879], ["In", 0.7392, 0.2642, 0.0858], ["Ga", 0.4965, 0.5008, 0.0854], ["In", 0.7494, 0.7536, 0.0858], ["P", 0.1132, 0.3788, 0.0375], ["P", 0.3924, 0.1292, 0.045], ["P", 0.1283, 0.873, 0.0419], ["P", 0.3732, 0.6131, 0.0393], ["P", 0.6181, 0.4021, 0.04], ["P", 0.8738, 0.122, 0.0519], ["P", 0.612, 0.8855, 0.0465], ["P", 0.8806, 0.6384, 0.0388], ["Ga", 0.0021, 0.2218, 0.009], ["In", 0.2814, 0.9922, 0.9997], ["Ga", 0.9911, 0.7772, 0.9986], ["In", 0.2383, 0.5109, 0.9859], ["Ga", 0.5109, 0.2573, 0.0064], ["In", 0.7497, 0.0099, 0.0019], ["Ga", 0.4835, 0.7632, 0.0098], ["In", 0.7106, 0.5709, 0.9941], ["O", 0.695, 0.9276, 0.6463], ["O", 0.9314, 0.2561, 0.878], ["O", 0.0192, 0.3507, 0.6448], ["O", 0.6868, 0.2168, 0.7517], ["O", 0.1179, 0.5871, 0.4476], ["O", 0.5893, 0.8187, 0.7721], ["O", 0.9098, 0.7644, 0.6779], ["O", 0.1908, 0.1575, 0.4819], ["O", 0.7228, 0.6235, 0.7632], ["O", 0.7253, 0.1898, 0.5382], ["O", 0.3666, 0.0864, 0.6279], ["Si", 0.0067, 0.0354, 0.9658], ["Mg", 0.3272, 0.5203, 0.6376], ["O", 0.116, 0.084, 0.7513], ["O", 0.1118, 0.946, 0.4664], ["Mg", 0.5579, 0.8515, 0.9403], ["Si", 0.9231, 0.8758, 0.7081], ["Mg", 0.3935, 0.9704, 0.7284], ["Si", 0.6694, 0.9128, 0.694], ["Si", 0.0369, 0.0339, 0.5829], ["Si", 0.1308, 0.3275, 0.6739], ["O", 0.8284, 0.3318, 0.6935], ["Si", 0.1582, 0.5136, 0.4882], ["O", 0.1328, 0.1298, 0.8736], ["O", 0.4928, 0.0223, 0.4775], ["Si", 0.8561, 0.6629, 0.6463], ["O", 0.4795, 0.4711, 0.6115], ["Si", 0.9528, 0.6544, 0.8517], ["O", 0.1006, 0.0286, 0.5402], ["Si", 0.282, 0.3532, 0.8527], ["Si", 0.3568, 0.6509, 0.7395], ["O", 0.2907, 0.723, 0.835], ["O", 0.0425, 0.226, 0.8098], ["Si", 0.56, 0.7079, 0.8653], ["O", 0.264, 0.9308, 0.8842], ["O", 0.0836, 0.9806, 0.9297], ["Si", 0.5633, 0.9033, 0.8093], ["O", 0.4945, 0.6378, 0.8286], ["Mg", 0.7451, 0.3484, 0.5648], ["O", 0.6038, 0.7124, 0.9759], ["O", 0.3233, 0.5672, 0.7789], ["Si", 0.8145, 0.2925, 0.7398], ["O", 0.9838, 0.8381, 0.7511], ["O", 0.8178, 0.4091, 0.7676], ["O", 0.4249, 0.3345, 0.7422], ["O", 0.6282, 0.6604, 0.5497], ["O", 0.8873, 0.8647, 0.4512], ["O", 0.5071, 0.8484, 0.6071], ["O", 0.5776, 0.0661, 0.5973], ["O", 0.4328, 0.2719, 0.4809], ["Si", 0.6198, 0.9343, 0.6055], ["O", 0.6656, 0.6032, 0.4516], ["O", 0.9694, 0.9135, 0.5942], ["Si", 0.6346, 0.1275, 0.9345], ["O", 0.3699, 0.4191, 0.5424], ["O", 0.2784, 0.1095, 0.9358], ["O", 0.9507, 0.5977, 0.744], ["Mg", 0.5756, 0.173, 0.5029], ["Si", 0.0212, 0.875, 0.7964], ["O", 0.1052, 0.4861, 0.9456], ["O", 0.214, 0.6023, 0.5196], ["O", 0.618, 0.8307, 0.8473], ["O", 0.4157, 0.9139, 0.8112], ["O", 0.7637, 0.4145, 0.8711], ["Si", 0.8502, 0.8787, 0.499], ["O", 0.8559, 0.6392, 0.8871], ["O", 0.5387, 0.2161, 0.6589], ["O", 0.4062, 0.8697, 0.9743], ["O", 0.1427, 0.3552, 0.8626], ["O", 0.9663, 0.0071, 0.8031], ["O", 0.3276, 0.7903, 0.7549], ["Mg", 0.5369, 0.1825, 0.7134], ["O", 0.0131, 0.9752, 0.6899], ["Si", 0.8851, 0.3976, 0.6527], ["Si", 0.6492, 0.1735, 0.7989], ["O", 0.9177, 0.7931, 0.5292], ["Si", 0.3851, 0.7769, 0.6129], ["Si", 0.1175, 0.0635, 0.7033], ["O", 0.721, 0.6442, 0.6409], ["O", 0.6696, 0.9888, 0.942], ["O", 0.9175, 0.6911, 0.6029], ["O", 0.3744, 0.8285, 0.4549], ["O", 0.8988, 0.5677, 0.8178], ["O", 0.2637, 0.421, 0.4732], ["Si", 0.2591, 0.0034, 0.638], ["Si", 0.1918, 0.0343, 0.9029], ["O", 0.8098, 0.4412, 0.5176], ["O", 0.9003, 0.3939, 0.4452], ["O", 0.139, 0.0503, 0.617], ["O", 0.9288, 0.1547, 0.9619], ["Mg", 0.0571, 0.5562, 0.7053], ["O", 0.5006, 0.134, 0.9176], ["O", 0.9245, 0.24, 0.5041], ["O", 0.0737, 0.6245, 0.8771], ["Mg", 0.5782, 0.6153, 0.6142], ["O", 0.4975, 0.637, 0.7348], ["Si", 0.0583, 0.2414, 0.8573], ["Si", 0.4135, 0.9089, 0.4921], ["Si", 0.4097, 0.2447, 0.7791], ["O", 0.5949, 0.4028, 0.5459], ["O", 0.2619, 0.3704, 0.6615], ["O", 0.5574, 0.9921, 0.7081], ["Si", 0.7912, 0.2751, 0.8714], ["O", 0.9317, 0.1311, 0.5752], ["Mg", 0.6514, 0.5325, 0.5097], ["Si", 0.1034, 0.6183, 0.9258], ["O", 0.7533, 0.2152, 0.8286], ["O", 0.7968, 0.9409, 0.7157], ["O", 0.4762, 0.7606, 0.8995], ["O", 0.4026, 0.2953, 0.9658], ["O", 0.0461, 0.4402, 0.5036], ["Mg", 0.2919, 0.4176, 0.72], ["O", 0.6559, 0.149, 0.4492], ["O", 0.9187, 0.5394, 0.664], ["O", 0.2451, 0.0021, 0.6892], ["Si", 0.3591, 0.5973, 0.8246], ["O", 0.4223, 0.6711, 0.6414], ["Si", 0.9177, 0.3814, 0.4948], ["Si", 0.7583, 0.5376, 0.897], ["O", 0.2854, 0.8669, 0.6301], ["Si", 0.4785, 0.388, 0.5733], ["Si", 0.9786, 0.7846, 0.5739], ["O", 0.2407, 0.6575, 0.9344], ["Si", 0.2154, 0.654, 0.5664], ["O", 0.6359, 0.1764, 0.981], ["O", 0.9208, 0.9265, 0.982], ["O", 0.1665, 0.8869, 0.8003], ["O", 0.3059, 0.2877, 0.8101], ["O", 0.1127, 0.7533, 0.5652], ["O", 0.7166, 0.8211, 0.4947], ["O", 0.5004, 0.8384, 0.5219], ["O", 0.1216, 0.1871, 0.6818], ["Si", 0.2973, 0.8339, 0.803], ["O", 0.7617, 0.4966, 0.9427], ["O", 0.35, 0.2869, 0.8886], ["Si", 0.6212, 0.7059, 0.7438], ["O", 0.4636, 0.2486, 0.5824], ["O", 0.1071, 0.0897, 0.9973], ["O", 0.2998, 0.9644, 0.5143], ["O", 0.9083, 0.188, 0.75], ["O", 0.2749, 0.5927, 0.7058], ["Si", 0.8575, 0.1421, 0.5328], ["Si", 0.6294, 0.794, 0.5348], ["O", 0.974, 0.7837, 0.8304], ["Si", 0.3951, 0.4022, 0.4955], ["O", 0.64, 0.6085, 0.885], ["O", 0.2025, 0.563, 0.6015], ["O", 0.8576, 0.0161, 0.5093], ["O", 0.6245, 0.0316, 0.8038], ["O", 0.1156, 0.3989, 0.7164], ["Si", 0.4889, 0.1594, 0.6196], ["Mg", 0.3107, 0.7818, 0.9039], ["O", 0.4861, 0.4986, 0.4779], ["O", 0.5277, 0.2414, 0.8083], ["O", 0.692, 0.8844, 0.5669], ["O", 0.6505, 0.7731, 0.7025], ["Si", 0.0048, 0.1265, 0.7787], ["O", 0.3259, 0.4896, 0.853], ["O", 0.7194, 0.2025, 0.9056], ["Si", 0.85, 0.5514, 0.7715], ["O", 0.0199, 0.7076, 0.9511], ["Si", 0.3824, 0.2097, 0.9272], ["Si", 0.1777, 0.0275, 0.4998], ["O", 0.406, 0.1191, 0.7557], ["O", 0.8027, 0.3836, 0.6155], ["O", 0.3382, 0.7289, 0.5699]]}, "structure_after_r2scan": {"lattice_angstrom": [[11.355, 0.0, 0.0], [0.0, 11.355, 0.0], [0.0, 0.0, 33.283]], "sites_fractional": [["Ga", 0.9982, 0.9548, 0.4258], ["In", 0.2698, 0.2377, 0.4378], ["Ga", 0.9999, 0.4929, 0.4139], ["In", 0.2338, 0.7375, 0.4282], ["Ga", 0.5422, 0.0432, 0.425], ["In", 0.7689, 0.2553, 0.4208], ["Ga", 0.5319, 0.5289, 0.4257], ["In", 0.7389, 0.7426, 0.4271], ["P", 0.1283, 0.3565, 0.3851], ["P", 0.3921, 0.1322, 0.3849], ["P", 0.1157, 0.8576, 0.3791], ["P", 0.3882, 0.6261, 0.3857], ["P", 0.6168, 0.377, 0.3841], ["P", 0.9044, 0.1147, 0.3868], ["P", 0.6145, 0.8797, 0.386], ["P", 0.8831, 0.6305, 0.3813], ["Ga", 0.0058, 0.2468, 0.3415], ["In", 0.2537, 0.002, 0.3429], ["Ga", 0.9967, 0.7455, 0.3377], ["In", 0.2527, 0.4972, 0.3429], ["Ga", 0.5012, 0.2544, 0.3409], ["In", 0.7546, 0.0011, 0.3429], ["Ga", 0.4979, 0.7534, 0.3423], ["In", 0.7491, 0.5001, 0.3404], ["P", 0.1144, 0.125, 0.2985], ["P", 0.3856, 0.375, 0.2985], ["P", 0.1144, 0.625, 0.2985], ["P", 0.3856, 0.875, 0.2985], ["P", 0.6144, 0.125, 0.2985], ["P", 0.8856, 0.375, 0.2985], ["P", 0.6144, 0.625, 0.2985], ["P", 0.8856, 0.875, 0.2985], ["Ga", 0.0, 0.0, 0.2559], ["In", 0.25, 0.25, 0.2559], ["Ga", 0.0, 0.5, 0.2559], ["In", 0.25, 0.75, 0.2559], ["Ga", 0.5, 0.0, 0.2559], ["In", 0.75, 0.25, 0.2559], ["Ga", 0.5, 0.5, 0.2559], ["In", 0.75, 0.75, 0.2559], ["P", 0.1144, 0.375, 0.2132], ["P", 0.3856, 0.125, 0.2132], ["P", 0.1144, 0.875, 0.2132], ["P", 0.3856, 0.625, 0.2132], ["P", 0.6144, 0.375, 0.2132], ["P", 0.8856, 0.125, 0.2132], ["P", 0.6144, 0.875, 0.2132], ["P", 0.8856, 0.625, 0.2132], ["Ga", 0.0, 0.25, 0.1706], ["In", 0.25, 0.0, 0.1706], ["Ga", 0.0, 0.75, 0.1706], ["In", 0.25, 0.5, 0.1706], ["Ga", 0.5, 0.25, 0.1706], ["In", 0.75, 0.0, 0.1706], ["Ga", 0.5, 0.75, 0.1706], ["In", 0.75, 0.5, 0.1706], ["P", 0.1144, 0.125, 0.1279], ["P", 0.3856, 0.375, 0.1279], ["P", 0.1144, 0.625, 0.1279], ["P", 0.3856, 0.875, 0.1279], ["P", 0.6144, 0.125, 0.1279], ["P", 0.8856, 0.375, 0.1279], ["P", 0.6144, 0.625, 0.1279], ["P", 0.8856, 0.875, 0.1279], ["Ga", 0.0033, 0.9959, 0.086], ["In", 0.2429, 0.2562, 0.0838], ["Ga", 0.9944, 0.5044, 0.0826], ["In", 0.2492, 0.7458, 0.0851], ["Ga", 0.497, 0.0056, 0.0878], ["In", 0.7354, 0.2676, 0.0861], ["Ga", 0.4934, 0.503, 0.0848], ["In", 0.7471, 0.7549, 0.0853], ["P", 0.1074, 0.3787, 0.0375], ["P", 0.3876, 0.1281, 0.0446], ["P", 0.123, 0.8726, 0.0414], ["P", 0.367, 0.6113, 0.0385], ["P", 0.613, 0.401, 0.039], ["P", 0.8674, 0.1217, 0.053], ["P", 0.6075, 0.8865, 0.0457], ["P", 0.8774, 0.6371, 0.0381], ["Ga", 0.9935, 0.2231, 0.0098], ["In", 0.2717, 0.9946, 0.9989], ["Ga", 0.9822, 0.7789, 0.9981], ["In", 0.2213, 0.5121, 0.9854], ["Ga", 0.5039, 0.2561, 0.0052], ["In", 0.7422, 0.0144, 0.0014], ["Ga", 0.478, 0.7619, 0.0095], ["In", 0.7068, 0.5688, 0.9934], ["O", 0.6803, 0.9204, 0.6452], ["O", 0.9169, 0.2435, 0.8764], ["O", 0.9974, 0.3465, 0.6435], ["O", 0.6694, 0.2103, 0.7512], ["O", 0.107, 0.5849, 0.4474], ["O", 0.5737, 0.8129, 0.7719], ["O", 0.8957, 0.7601, 0.6762], ["O", 0.1772, 0.1506, 0.4789], ["O", 0.708, 0.6181, 0.7648], ["O", 0.7128, 0.1875, 0.5364], ["O", 0.3532, 0.0783, 0.6251], ["Si", 0.9957, 0.0368, 0.9667], ["Mg", 0.3121, 0.5205, 0.6379], ["O", 0.0993, 0.0793, 0.7492], ["O", 0.1044, 0.9347, 0.4664], ["Mg", 0.5588, 0.8435, 0.9385], ["Si", 0.9083, 0.8717, 0.7063], ["Mg", 0.3777, 0.9619, 0.726], ["Si", 0.6557, 0.9063, 0.6931], ["Si", 0.0235, 0.0323, 0.5809], ["Si", 0.1115, 0.324, 0.6718], ["O", 0.8099, 0.3286, 0.6935], ["Si", 0.1468, 0.5106, 0.4879], ["O", 0.1201, 0.1175, 0.872], ["O", 0.4835, 0.0227, 0.4765], ["Si", 0.8402, 0.6612, 0.6441], ["O", 0.4629, 0.4672, 0.6109], ["Si", 0.9387, 0.6501, 0.8509], ["O", 0.088, 0.0259, 0.5384], ["Si", 0.2665, 0.3436, 0.8518], ["Si", 0.3468, 0.6416, 0.7375], ["O", 0.2641, 0.7101, 0.8297], ["O", 0.03, 0.2179, 0.8086], ["Si", 0.5394, 0.6993, 0.8649], ["O", 0.2526, 0.9197, 0.888], ["O", 0.0715, 0.9794, 0.9311], ["Si", 0.5435, 0.8961, 0.8091], ["O", 0.472, 0.6327, 0.8281], ["Mg", 0.7306, 0.3442, 0.564], ["O", 0.5997, 0.7114, 0.9762], ["O", 0.3118, 0.5551, 0.7758], ["Si", 0.7965, 0.2871, 0.7397], ["O", 0.9687, 0.8324, 0.749], ["O", 0.8003, 0.4026, 0.7679], ["O", 0.4048, 0.3226, 0.7408], ["O", 0.615, 0.6587, 0.5483], ["O", 0.8777, 0.8618, 0.4502], ["O", 0.488, 0.8551, 0.6053], ["O", 0.569, 0.0678, 0.5972], ["O", 0.4209, 0.2702, 0.4797], ["Si", 0.6055, 0.9335, 0.6046], ["O", 0.659, 0.5974, 0.451], ["O", 0.9549, 0.9123, 0.5921], ["Si", 0.6231, 0.1219, 0.9336], ["O", 0.3562, 0.4167, 0.5413], ["O", 0.2657, 0.1069, 0.9355], ["O", 0.9316, 0.5908, 0.743], ["Mg", 0.5638, 0.1719, 0.5011], ["Si", 0.0056, 0.8693, 0.7945], ["O", 0.0778, 0.4909, 0.9479], ["O", 0.2021, 0.6006, 0.5188], ["O", 0.5964, 0.8239, 0.8475], ["O", 0.3962, 0.903, 0.8103], ["O", 0.7526, 0.4081, 0.8699], ["Si", 0.8383, 0.876, 0.4977], ["O", 0.8385, 0.636, 0.8855], ["O", 0.5169, 0.2131, 0.6586], ["O", 0.3944, 0.8633, 0.9724], ["O", 0.1282, 0.3434, 0.8633], ["O", 0.9497, 0.001, 0.8011], ["O", 0.313, 0.7804, 0.7524], ["Mg", 0.5182, 0.177, 0.7128], ["O", 0.9986, 0.9701, 0.6876], ["Si", 0.8638, 0.3933, 0.6522], ["Si", 0.6311, 0.1662, 0.7983], ["O", 0.9046, 0.7892, 0.5279], ["Si", 0.371, 0.7768, 0.611], ["Si", 0.1014, 0.0598, 0.7013], ["O", 0.7053, 0.6472, 0.6376], ["O", 0.6622, 0.9849, 0.9411], ["O", 0.9065, 0.6873, 0.6014], ["O", 0.3652, 0.8325, 0.4531], ["O", 0.8891, 0.5598, 0.8173], ["O", 0.2519, 0.4194, 0.4724], ["Si", 0.2438, 0.9988, 0.6361], ["Si", 0.1796, 0.0276, 0.9033], ["O", 0.7978, 0.4369, 0.5169], ["O", 0.8911, 0.3954, 0.4443], ["O", 0.1248, 0.0485, 0.6152], ["O", 0.9157, 0.1545, 0.9629], ["Mg", 0.0337, 0.5504, 0.7031], ["O", 0.4884, 0.1252, 0.9173], ["O", 0.9101, 0.2366, 0.5009], ["O", 0.058, 0.6221, 0.8773], ["Mg", 0.5634, 0.6099, 0.612], ["O", 0.4878, 0.6301, 0.7339], ["Si", 0.0448, 0.2298, 0.8563], ["Si", 0.4038, 0.9099, 0.4911], ["Si", 0.3909, 0.2341, 0.7782], ["O", 0.5802, 0.4, 0.5454], ["O", 0.2419, 0.3663, 0.6589], ["O", 0.5421, 0.9838, 0.7067], ["Si", 0.7776, 0.2682, 0.8701], ["O", 0.9198, 0.1309, 0.5729], ["Mg", 0.6393, 0.5293, 0.509], ["Si", 0.0844, 0.6196, 0.9261], ["O", 0.7355, 0.2086, 0.8277], ["O", 0.783, 0.9383, 0.7141], ["O", 0.4627, 0.7493, 0.9014], ["O", 0.3948, 0.2895, 0.9646], ["O", 0.0349, 0.4368, 0.5035], ["Mg", 0.2747, 0.4095, 0.7182], ["O", 0.6482, 0.1481, 0.4483], ["O", 0.8976, 0.5356, 0.6623], ["O", 0.2297, 0.0002, 0.6872], ["Si", 0.338, 0.5888, 0.8222], ["O", 0.4116, 0.6714, 0.6391], ["Si", 0.9064, 0.3795, 0.4938], ["Si", 0.7431, 0.532, 0.8951], ["O", 0.2671, 0.8613, 0.6288], ["Si", 0.4628, 0.3844, 0.5727], ["Si", 0.9656, 0.7825, 0.5724], ["O", 0.2241, 0.6521, 0.9374], ["Si", 0.2024, 0.6537, 0.5653], ["O", 0.6269, 0.1718, 0.9801], ["O", 0.9109, 0.9283, 0.9837], ["O", 0.1505, 0.8822, 0.7975], ["O", 0.2875, 0.276, 0.8094], ["O", 0.1001, 0.7533, 0.5635], ["O", 0.7044, 0.8192, 0.4935], ["O", 0.4889, 0.8374, 0.5206], ["O", 0.1031, 0.1839, 0.6801], ["Si", 0.2789, 0.8235, 0.8004], ["O", 0.7449, 0.4933, 0.9411], ["O", 0.3391, 0.2796, 0.8873], ["Si", 0.6091, 0.7007, 0.7441], ["O", 0.4465, 0.2452, 0.5816], ["O", 0.0972, 0.0918, 0.9977], ["O", 0.2909, 0.9645, 0.5139], ["O", 0.8912, 0.1834, 0.7494], ["O", 0.2709, 0.5833, 0.7022], ["Si", 0.8447, 0.1398, 0.5306], ["Si", 0.6172, 0.7925, 0.5336], ["O", 0.9583, 0.7783, 0.8285], ["Si", 0.3831, 0.4005, 0.4944], ["O", 0.6234, 0.5993, 0.8823], ["O", 0.1894, 0.5646, 0.601], ["O", 0.8458, 0.0136, 0.5076], ["O", 0.6054, 0.0246, 0.8038], ["O", 0.0973, 0.3956, 0.7142], ["Si", 0.4733, 0.1558, 0.6186], ["Mg", 0.3087, 0.7899, 0.9192], ["O", 0.4747, 0.4963, 0.4767], ["O", 0.5095, 0.2341, 0.8071], ["O", 0.6777, 0.883, 0.566], ["O", 0.642, 0.7666, 0.7029], ["Si", 0.989, 0.1206, 0.7772], ["O", 0.3071, 0.4803, 0.8507], ["O", 0.7055, 0.1988, 0.9048], ["Si", 0.8343, 0.5446, 0.7718], ["O", 0.0046, 0.7182, 0.9488], ["Si", 0.372, 0.2045, 0.9263], ["Si", 0.1674, 0.0224, 0.4986], ["O", 0.3894, 0.1079, 0.7552], ["O", 0.7786, 0.3795, 0.6158], ["O", 0.3254, 0.7283, 0.5679]]}, "definitions": "The barrier for holes is the channel's valence edge less the insulator's, and that for electrons is the insulator's conduction edge less the channel's. By our own rule, the glass's valence edge passes over one filled level for every 20 anions, which in oxides usually puts it 0.2 to 0.7 eV under the highest, and with nitrogen can put it further. Its conduction edge passes over up to as many empty levels that are spread over fewer than ten atoms.", "run_times": ["r²SCAN and HSE06 on the channel's crystal in our DFT code (8 atoms): 85 s on 16 vCPUs (Intel Xeon).", "melt, quench and vibrations of the glass with PET-MAD, 6 runs (112 atoms): 4,597 to 8,632 s each on 4 vCPUs (AMD EPYC).", "r²SCAN relaxation of the glass in our DFT code, 6 runs (112 atoms): 106 to 1,488 s each on 16 vCPUs (AMD EPYC, Intel Xeon).", "levels of the glass in our DFT code, once with HSE06 and twice with dielectric-dependent PBE0, 6 runs (112 atoms): 199 to 477 s each on 16 vCPUs (AMD EPYC, Intel Xeon).", "melt and quench of the insulator on the channel with PET-MAD, 10 runs (254 atoms): 724 to 1,937 s each on 16 vCPUs (AMD EPYC, Intel Xeon).", "r²SCAN relaxation of the stack in our DFT code, 10 runs (254 atoms): 180 to 504 s each on 16 vCPUs (AMD EPYC)."]}